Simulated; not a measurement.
{"formula": "Na3Sr3GaAs4", "space_group": "P6_3mc", "property": "spin–orbit splittings at the band edges", "method": {"name": "r²SCAN with spin–orbit coupling", "program": "dft", "known_error": "In our tests on 11 semiconductors with no atom heavier than tellurium, r²SCAN's split-off energies were typically 5% under the measured ones (in Carrier and Wei, arXiv:cond-mat/0403409), while its gaps are usually too narrow, and its spin splittings have had only one test against measurement (Sakano et al., arXiv:1205.3005)."}, "notes": ["The bands, and so the gap, were made self-consistent with spin–orbit coupling, with no atom moved."], "caution": "The crystal's structure or ground state is in some doubt; see the notes after the results.", "structure": {"cell": {"a": 9.558, "c": 7.522}, "sites": [["Na", "6c", 0.1354, 0.8646, 0], ["Sr", "6c", 0.4782, 0.5218, 0.3306], ["Ga", "2b", "1/3", "2/3", 0.7042], ["As", "2b", "1/3", "2/3", 0.0473], ["As", "6c", 0.1887, 0.8113, 0.6098]], "relaxed_in": "r²SCAN+rVV10", "starting_structure": "a measured one from the Crystallography Open Database"}, "values": {"r²SCAN_gap_without_the_coupling_eV": 0.81, "r²SCAN_gap_with_the_coupling_eV": 0.77, "valence_top_at": "Γ", "conduction_bottom_at": "Γ", "valence_split_off_energy_eV": 0.26, "valence_spin_splitting_meV": 0, "valence_spin_splitting_coefficient_α_eV_Å": 0.1, "conduction_spin_splitting_meV": 0, "conduction_spin_splitting_coefficient_α_eV_Å": "under 0.05"}, "ground_state": {"method": "r²SCAN+rVV10", "program": "dft", "energy_above_hull_meV_per_atom": 0, "magnetic_order": "none"}, "notes_on_the_results": {"notes": ["Without the coupling, the valence edge at Γ has three levels within 247 meV. With it, the second pair of levels there lies 206 meV lower than the first, and the third 414 meV lower. That fits one threefold level which the crystal field has split, with a split-off energy of 256 meV, though the levels' orbitals weren't examined.", "Without the coupling, the conduction edge isn't a threefold level that lies clear of the other bands, so it gets no split-off energy.", "Spins at the valence edge: the band's two branches lie within 1 meV of each other. Near Γ they part by 2αk, with a linear coefficient α of 0.10 eV Å across [0 0 1] and next to nothing along it. The spins circle round the point at right angles to k, in Rashba's pattern. Their component along any one axis makes up at most 50% of their squared length, with each direction of k weighted by its splitting squared. Rashba's pattern makes up 100% of the spins' squared length, with the same weights.", "Spins at the conduction edge: the band's two branches lie within 1 meV of each other. Near Γ they have no splitting that is linear in k, or one with a coefficient under 0.05 eV Å. The fit gives about 0.008, which is too small to be resolved here.", "The remaining notes are on the crystal's structure and ground state.", "At its size, the gap in r²SCAN+rVV10 is typically 20 to 40% too narrow, by our tests, and can be under half the real one."]}, "run_times": {"this_property": ["r²SCAN single point, 2 runs (22 atoms): 26 s (3×3×3 k-mesh) and 46 s (80 k-points) on 4 vCPUs (AMD EPYC).", "r²SCAN single point with band energies (22 atoms, 4×4×4 k-mesh, bands at 40 k-points): 32 s on 16 vCPUs (AMD EPYC).", "r²SCAN single point with band energies (22 atoms, 4×4×4 k-mesh, bands at 3 k-points): 43 s on 4 vCPUs (AMD EPYC).", "r²SCAN+SOC single point with band energies (22 atoms, 36 k-points, with a search for the band edges over many further k-points): 1.9 min on 16 vCPUs (AMD EPYC).", "Together these used 46 vCPU-minutes."]}}